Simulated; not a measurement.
{"material": "amorphous Si₀.₈Al₀.₂O₁.₉ on monolayer MoTe₂", "family": "amorphous insulators on monolayer channels", "design": {"channel": "MoTe2", "host": "Si", "guest": "Al", "share": 0.2, "nitrogen": 0}, "what": "one periodic stack of amorphous Si₀.₈Al₀.₂O₁.₉ and monolayer MoTe₂, with two interfaces", "formula": "Al12Mo12H8O118Si48Te24", "method": "A stack is periodic, with one perfect trigonal prismatic sheet of 12 formula units between the two faces of a film of the insulator. The film was melted and quenched alone by the learned potential PET-MAD, with every mass set to 25 u, and four hydrogens on each face, which extra anions balance (two H₂O in an oxide). Restraints kept it within 21 Å, the anions apart, and each hydrogen on an anion near its face. That potential, with D3's dispersion, laid the sheet on the film and set the stack's height. Then r²SCAN+rVV10 relaxed its atoms for up to about eight steps at Γ, and r²SCAN at one other k-point lined up the sheet and the film's middle by the potentials at their atoms. The insulator's edges are medians over 6 cells of the glass alone, which PET-MAD quenched and r²SCAN relaxed. They are from PBE0 with 1/ε∞ of exact exchange, in one snapshot of PET-MAD's zero-point and 300 K vibrations. The sheet is cut from the 2H crystal, as r²SCAN+rVV10 relaxes that. Its edges are the free sheet's in HSE06, each moved as spin–orbit coupling moves r²SCAN's. The code is our DFT code, but for the crystal, the spin–orbit shifts and the glass's ε∞, which are VASP's.", "check_against_measurements": {"summary": "This method failed its check, against 20 barriers for holes by photoemission on MoS₂ and WS₂ of one or more layers. A change of insulator was 1.31 eV off (root mean square), where 0.5 was allowed and predicting no change gives 1.28. The values were 1.0 eV off, and the worst, one each of TiO₂ and ZnO, 2.5 eV. Three changes of channel on silica were 0.95 eV off, against 0.57. Six conduction edges by internal photoemission were from 0.4 eV too low to 1.4 eV too high. These figures are from before hydrogen was tethered to the anions in the melt. The channel's gap, which the barrier for electrons subtracts, is unchecked, as are the density, the permittivity and the bonds.", "properties": {}}, "caveats": ["The barriers rest on the dipoles of the film's faces, which the potential and the assumed amount of hydrogen set, and the standard errors leave that out. The potential feels no long-range field, and nothing keeps a film unpolarised. So a stack's barriers are for the film's middle, between faces whose own can differ by 2 eV. An insulator that is grown on a sheet may meet it quite differently, and its screening of the sheet's gap isn't included.", "A stack has a gap if r²SCAN gives it over 0.3 eV at its one k-point. The others are averaged in, and the mean is unsound if they are the majority.", "By our own rule, a cell is partly crystallised if its cations' strongest Bragg peak is over half a perfect crystal's. Glassy ones have 0.15 to 0.4 of it, and some lie between.", "The hybrid's gaps of these glasses can miss those of real films by about 2 eV either way. Silica's is 9.9 eV against a measured 8.9 (Afanas'ev and Stesmans, 2000).", "The quick quench leaves defects in some films, such as molecules of water, or silicon with under four anions."], "against_photoemission": "This very pair wasn't compared. In the check's SiO₂ on multilayer MoTe₂, the insulator's conduction edge over the channel's valence edge is 0.28 eV below one group's measured value. This design may miss by another amount.", "this_stack": {"electron_barrier_ev": 2.235, "hole_barrier_ev": 5.369, "r2scan_gap_at_one_k_point_ev": 1.524}, "mean_of_all_stacks": {"electron_barrier_ev": 2.164, "hole_barrier_ev": 5.44, "percent_with_a_gap": 100.0}, "partly_crystallised": false, "strongest_bragg_peak_of_the_cations": 0.177, "closest_pair_across_without_hydrogen": {"atoms": "Te–O", "angstrom": 3.13}, "hydrogens_on_no_anion": 0, "oxygens_with_two_or_more_hydrogens": 0, "silicons_with_under_four_anions": 0, "quench_ps": 13.8, "structure_from_learned_potential": {"lattice_angstrom": [[12.271, 0.0, 0.0], [-6.135, 10.627, 0.0], [0.0, 0.0, 29.085]], "sites_fractional": [["Mo", 0.1553, 0.6677, 0.0509], ["Te", 0.8205, 0.3323, 0.9894], ["Te", 0.8215, 0.3348, 0.1123], ["Mo", 0.322, 0.0005, 0.0504], ["Te", 0.9895, 0.6718, 0.9901], ["Te", 0.9879, 0.6673, 0.1128], ["Mo", 0.1555, 0.1677, 0.0502], ["Te", 0.8242, 0.8356, 0.9883], ["Te", 0.8197, 0.832, 0.1129], ["Mo", 0.3219, 0.4999, 0.0497], ["Te", 0.9877, 0.167, 0.9889], ["Te", 0.9895, 0.1674, 0.1127], ["Mo", 0.488, 0.8339, 0.0507], ["Te", 0.1545, 0.5006, 0.9891], ["Te", 0.1563, 0.5005, 0.1122], ["Mo", 0.4881, 0.3331, 0.049], ["Te", 0.1547, 0.9998, 0.989], ["Te", 0.1566, 0.0029, 0.1124], ["Mo", 0.656, 0.6678, 0.049], ["Te", 0.3211, 0.3332, 0.9876], ["Te", 0.3229, 0.3341, 0.1116], ["Mo", 0.8222, 0.0001, 0.0512], ["Te", 0.4882, 0.6682, 0.9878], ["Te", 0.4888, 0.6656, 0.1107], ["Mo", 0.6539, 0.1669, 0.051], ["Te", 0.3212, 0.8331, 0.9886], ["Te", 0.3215, 0.834, 0.1126], ["Mo", 0.8219, 0.5017, 0.0503], ["Te", 0.4884, 0.1651, 0.988], ["Te", 0.4876, 0.1683, 0.1121], ["Mo", 0.9884, 0.8358, 0.0517], ["Te", 0.6565, 0.5006, 0.9873], ["Te", 0.6532, 0.5002, 0.1099], ["Mo", 0.9885, 0.3338, 0.051], ["Te", 0.6556, 0.0005, 0.9896], ["Te", 0.6546, 0.0003, 0.1126], ["O", 0.1155, 0.9116, 0.6959], ["Al", 0.979, 0.3069, 0.3089], ["O", 0.1406, 0.3769, 0.2936], ["O", 0.4569, 0.9671, 0.8003], ["O", 0.5869, 0.5913, 0.2203], ["O", 0.2239, 0.7562, 0.6062], ["O", 0.6358, 0.6714, 0.7578], ["O", 0.4327, 0.0702, 0.3021], ["Si", 0.7834, 0.0243, 0.2837], ["Si", 0.9648, 0.5331, 0.3367], ["O", 0.8374, 0.4531, 0.6526], ["O", 0.7514, 0.9923, 0.6801], ["O", 0.1241, 0.6498, 0.83], ["Si", 0.2657, 0.5119, 0.294], ["O", 0.5869, 0.436, 0.3685], ["Al", 0.1577, 0.8037, 0.8353], ["O", 0.3176, 0.1969, 0.5738], ["O", 0.5561, 0.7665, 0.8231], ["Al", 0.3724, 0.4824, 0.4521], ["O", 0.9158, 0.239, 0.3625], ["O", 0.6355, 0.89, 0.4182], ["O", 0.5531, 0.2071, 0.7787], ["Si", 0.1136, 0.5028, 0.4242], ["O", 0.0511, 0.9406, 0.4627], ["O", 0.4393, 0.794, 0.371], ["Si", 0.2424, 0.4574, 0.5531], ["O", 0.8487, 0.1356, 0.4471], ["O", 0.3222, 0.3602, 0.7381], ["O", 0.1239, 0.3225, 0.5683], ["O", 0.4122, 0.3735, 0.4316], ["Si", 0.423, 0.2683, 0.613], ["O", 0.2903, 0.8997, 0.8669], ["O", 0.7611, 0.5843, 0.5914], ["O", 0.1202, 0.9259, 0.3015], ["O", 0.2961, 0.7965, 0.5211], ["Al", 0.1519, 0.8328, 0.6386], ["Si", 0.5963, 0.083, 0.5144], ["Si", 0.562, 0.1124, 0.6215], ["Al", 0.3848, 0.6379, 0.3829], ["O", 0.6209, 0.36, 0.4474], ["O", 0.0907, 0.5702, 0.4674], ["Si", 0.5694, 0.9246, 0.3758], ["O", 0.2794, 0.0064, 0.5234], ["Si", 0.2198, 0.0503, 0.564], ["O", 0.7794, 0.0029, 0.7684], ["Al", 0.6161, 0.8859, 0.8608], ["O", 0.6357, 0.3764, 0.8461], ["O", 0.2294, 0.8765, 0.4489], ["O", 0.558, 0.8259, 0.7356], ["O", 0.6761, 0.9435, 0.3326], ["O", 0.7911, 0.6117, 0.862], ["Si", 0.6434, 0.4982, 0.2328], ["O", 0.1767, 0.3495, 0.6705], ["O", 0.0034, 0.0068, 0.7857], ["O", 0.0479, 0.8693, 0.214], ["O", 0.9818, 0.7036, 0.4589], ["O", 0.2856, 0.0567, 0.2343], ["Si", 0.5182, 0.1461, 0.3472], ["O", 0.0039, 0.5412, 0.9061], ["O", 0.678, 0.0127, 0.5094], ["O", 0.3017, 0.4541, 0.5043], ["O", 0.6198, 0.578, 0.5262], ["Si", 0.7394, 0.3477, 0.465], ["Si", 0.4995, 0.0675, 0.7582], ["Si", 0.5269, 0.8988, 0.2395], ["Si", 0.2988, 0.7781, 0.2979], ["O", 0.8917, 0.1624, 0.279], ["O", 0.7663, 0.9451, 0.8789], ["O", 0.0605, 0.5382, 0.3784], ["Si", 0.9323, 0.0775, 0.7705], ["O", 0.251, 0.8207, 0.6863], ["O", 0.0423, 0.3551, 0.4349], ["O", 0.4192, 0.7166, 0.6373], ["O", 0.6377, 0.2745, 0.327], ["Si", 0.317, 0.377, 0.6821], ["O", 0.238, 0.379, 0.8214], ["Si", 0.9473, 0.8102, 0.6883], ["Si", 0.4365, 0.9836, 0.8554], ["Si", 0.695, 0.8149, 0.3203], ["Si", 0.3202, 0.9228, 0.4941], ["Si", 0.9791, 0.2425, 0.5847], ["O", 0.0203, 0.6761, 0.3162], ["O", 0.683, 0.2285, 0.499], ["O", 0.8979, 0.1818, 0.5389], ["O", 0.422, 0.5234, 0.6751], ["O", 0.9202, 0.9211, 0.6695], ["O", 0.4845, 0.9743, 0.6438], ["O", 0.0484, 0.653, 0.5408], ["O", 0.51, 0.7705, 0.2145], ["Al", 0.755, 0.6462, 0.743], ["O", 0.8981, 0.7989, 0.5303], ["Al", 0.0212, 0.8771, 0.7903], ["O", 0.6108, 0.0594, 0.7309], ["Si", 0.3698, 0.9985, 0.2534], ["O", 0.7484, 0.5257, 0.7737], ["Si", 0.643, 0.7593, 0.4192], ["O", 0.9339, 0.3341, 0.6065], ["Si", 0.5119, 0.3387, 0.4103], ["Si", 0.0917, 0.3429, 0.8112], ["Al", 0.7571, 0.6984, 0.506], ["O", 0.9886, 0.736, 0.647], ["O", 0.779, 0.5545, 0.2069], ["O", 0.2344, 0.6287, 0.2925], ["O", 0.7969, 0.6671, 0.6838], ["O", 0.2641, 0.5437, 0.4223], ["O", 0.2485, 0.822, 0.342], ["Si", 0.4444, 0.6035, 0.628], ["O", 0.3521, 0.5368, 0.3385], ["Si", 0.7628, 0.4985, 0.8265], ["O", 0.3932, 0.2551, 0.8198], ["Si", 0.085, 0.8426, 0.4391], ["Si", 0.1925, 0.6895, 0.5546], ["Si", 0.8428, 0.326, 0.6493], ["Al", 0.0499, 0.3111, 0.705], ["Si", 0.6833, 0.4248, 0.3336], ["Si", 0.8979, 0.04, 0.6683], ["O", 0.9142, 0.3121, 0.6944], ["O", 0.2638, 0.8467, 0.2564], ["O", 0.4519, 0.8478, 0.2882], ["O", 0.5249, 0.4036, 0.5933], ["O", 0.0867, 0.0341, 0.5463], ["Si", 0.2328, 0.9122, 0.7242], ["O", 0.5834, 0.6425, 0.609], ["O", 0.8118, 0.3215, 0.4236], ["O", 0.4697, 0.0066, 0.4828], ["O", 0.5598, 0.0858, 0.5668], ["O", 0.7, 0.7556, 0.3682], ["O", 0.475, 0.9906, 0.2197], ["O", 0.084, 0.0809, 0.2441], ["Si", 0.8277, 0.0802, 0.4987], ["O", 0.0482, 0.4109, 0.8461], ["O", 0.4561, 0.1956, 0.3864], ["O", 0.0219, 0.8139, 0.8426], ["O", 0.9489, 0.4307, 0.2995], ["O", 0.6711, 0.4902, 0.2866], ["Si", 0.6715, 0.9689, 0.7276], ["O", 0.1703, 0.8718, 0.7756], ["Si", 0.6196, 0.5491, 0.5807], ["O", 0.9186, 0.7836, 0.7456], ["O", 0.1355, 0.4039, 0.757], ["Si", 0.9807, 0.9401, 0.5104], ["Al", 0.3671, 0.8202, 0.6445], ["O", 0.7049, 0.2004, 0.6409], ["O", 0.3527, 0.2826, 0.6579], ["Si", 0.1334, 0.9822, 0.2498], ["O", 0.6764, 0.9917, 0.2456], ["O", 0.1999, 0.9672, 0.6084], ["Si", 0.9864, 0.5971, 0.4903], ["O", 0.5239, 0.9407, 0.8826], ["O", 0.8162, 0.9092, 0.289], ["O", 0.363, 0.5408, 0.25], ["O", 0.5469, 0.3582, 0.2126], ["O", 0.2016, 0.5647, 0.5544], ["O", 0.491, 0.1337, 0.8645], ["Al", 0.8383, 0.5889, 0.6403], ["O", 0.4967, 0.6358, 0.4235], ["O", 0.5812, 0.7113, 0.2909], ["Si", 0.9015, 0.259, 0.4155], ["Si", 0.5191, 0.2465, 0.8281], ["O", 0.9509, 0.1308, 0.624], ["O", 0.8766, 0.4657, 0.8282], ["O", 0.5606, 0.0509, 0.3722], ["O", 0.8436, 0.4778, 0.4913], ["O", 0.3724, 0.0321, 0.7287], ["Si", 0.294, 0.4464, 0.7712], ["O", 0.9778, 0.1344, 0.7155], ["Si", 0.5377, 0.7133, 0.7716], ["O", 0.0669, 0.841, 0.3844], ["O", 0.732, 0.7515, 0.4557], ["O", 0.8242, 0.498, 0.3542], ["Si", 0.5071, 0.6509, 0.2428], ["O", 0.3909, 0.5933, 0.7702], ["O", 0.4888, 0.19, 0.6293], ["O", 0.8803, 0.9849, 0.5001], ["O", 0.3481, 0.4987, 0.5921], ["Si", 0.0136, 0.5228, 0.8509], ["Si", 0.1131, 0.8177, 0.3357], ["O", 0.9815, 0.2017, 0.8024], ["H", 0.8381, 0.5399, 0.2237], ["H", 0.1157, 0.1559, 0.2624], ["H", 0.4603, 0.3161, 0.2222], ["H", 0.0511, 0.7934, 0.2186], ["H", 0.8031, 0.0131, 0.9005], ["H", 0.3643, 0.2931, 0.8419], ["H", 0.8733, 0.6893, 0.8589], ["H", 0.923, 0.4811, 0.9186]]}, "structure_after_r2scan": {"lattice_angstrom": [[12.271, 0.0, 0.0], [-6.135, 10.627, 0.0], [0.0, 0.0, 29.085]], "sites_fractional": [["Mo", 0.1345, 0.6734, 0.0485], ["Te", 0.7986, 0.3377, 0.988], ["Te", 0.8011, 0.3405, 0.1111], ["Mo", 0.3013, 0.0051, 0.0486], ["Te", 0.9682, 0.6769, 0.9875], ["Te", 0.9686, 0.6735, 0.1109], ["Mo", 0.1349, 0.1741, 0.0483], ["Te", 0.8026, 0.8407, 0.9869], ["Te", 0.7989, 0.8374, 0.1118], ["Mo", 0.301, 0.5045, 0.0475], ["Te", 0.9662, 0.1716, 0.987], ["Te", 0.9687, 0.1733, 0.111], ["Mo", 0.4655, 0.8379, 0.0487], ["Te", 0.1334, 0.5056, 0.9867], ["Te", 0.1353, 0.5059, 0.1099], ["Mo", 0.4652, 0.337, 0.0474], ["Te", 0.1337, 0.0053, 0.9872], ["Te", 0.1358, 0.0086, 0.1103], ["Mo", 0.6345, 0.6742, 0.0477], ["Te", 0.3, 0.3381, 0.9854], ["Te", 0.3016, 0.3397, 0.11], ["Mo", 0.802, 0.005, 0.0498], ["Te", 0.4678, 0.6738, 0.9858], ["Te", 0.4661, 0.6699, 0.1091], ["Mo", 0.633, 0.1731, 0.0496], ["Te", 0.3003, 0.8384, 0.9863], ["Te", 0.3, 0.8385, 0.1109], ["Mo", 0.802, 0.5071, 0.0487], ["Te", 0.4671, 0.1704, 0.9864], ["Te", 0.4657, 0.1728, 0.1107], ["Mo", 0.9667, 0.8406, 0.0498], ["Te", 0.6349, 0.5061, 0.9862], ["Te", 0.6314, 0.5051, 0.1082], ["Mo", 0.9667, 0.3386, 0.0488], ["Te", 0.6356, 0.0065, 0.9886], ["Te", 0.6329, 0.0047, 0.1108], ["O", 0.1196, 0.9039, 0.6968], ["Al", 0.9862, 0.3064, 0.3098], ["O", 0.1469, 0.3772, 0.294], ["O", 0.4652, 0.9674, 0.7999], ["O", 0.5957, 0.5961, 0.2218], ["O", 0.2271, 0.751, 0.6078], ["O", 0.6371, 0.669, 0.7557], ["O", 0.4328, 0.0689, 0.303], ["Si", 0.7866, 0.0241, 0.2833], ["Si", 0.9689, 0.5312, 0.3382], ["O", 0.841, 0.45, 0.6531], ["O", 0.7569, 0.9893, 0.6806], ["O", 0.1436, 0.6562, 0.8412], ["Si", 0.2724, 0.5118, 0.2947], ["O", 0.5924, 0.4371, 0.368], ["Al", 0.1669, 0.8072, 0.8392], ["O", 0.3172, 0.1924, 0.5771], ["O", 0.5663, 0.7674, 0.8229], ["Al", 0.3784, 0.4836, 0.4524], ["O", 0.9285, 0.241, 0.3644], ["O", 0.6389, 0.8915, 0.4187], ["O", 0.5556, 0.2066, 0.7765], ["Si", 0.119, 0.503, 0.4257], ["O", 0.0535, 0.9375, 0.4648], ["O", 0.4432, 0.7928, 0.3716], ["Si", 0.2471, 0.4554, 0.5537], ["O", 0.8567, 0.1343, 0.4485], ["O", 0.3255, 0.3607, 0.741], ["O", 0.1283, 0.3202, 0.5686], ["O", 0.4189, 0.3754, 0.432], ["Si", 0.4252, 0.2651, 0.6154], ["O", 0.3016, 0.9162, 0.8664], ["O", 0.7631, 0.5764, 0.591], ["O", 0.1228, 0.9233, 0.3034], ["O", 0.3, 0.795, 0.523], ["Al", 0.1558, 0.8277, 0.6407], ["Si", 0.5994, 0.0815, 0.5148], ["Si", 0.5653, 0.1095, 0.622], ["Al", 0.3888, 0.6367, 0.383], ["O", 0.6284, 0.3622, 0.4468], ["O", 0.0987, 0.5737, 0.4686], ["Si", 0.5728, 0.9248, 0.3756], ["O", 0.2842, 0.0056, 0.5252], ["Si", 0.2224, 0.0458, 0.5662], ["O", 0.7833, 0.0038, 0.7686], ["Al", 0.6255, 0.8859, 0.8612], ["O", 0.6761, 0.374, 0.8415], ["O", 0.2313, 0.8735, 0.4511], ["O", 0.5612, 0.8255, 0.7356], ["O", 0.6796, 0.9436, 0.3332], ["O", 0.7883, 0.6229, 0.84], ["Si", 0.6452, 0.4969, 0.2337], ["O", 0.181, 0.3465, 0.6725], ["O", 0.0015, 0.9953, 0.7842], ["O", 0.0362, 0.8848, 0.2171], ["O", 0.9837, 0.7012, 0.4605], ["O", 0.2829, 0.0521, 0.2353], ["Si", 0.5208, 0.1463, 0.347], ["O", 0.9616, 0.523, 0.9007], ["O", 0.6818, 0.0119, 0.5098], ["O", 0.3076, 0.4547, 0.5049], ["O", 0.6214, 0.5739, 0.5266], ["Si", 0.7437, 0.3457, 0.4649], ["Si", 0.5039, 0.066, 0.7577], ["Si", 0.5292, 0.9, 0.2397], ["Si", 0.3043, 0.7787, 0.2992], ["O", 0.8931, 0.163, 0.2806], ["O", 0.7809, 0.9586, 0.8727], ["O", 0.0648, 0.5369, 0.3802], ["Si", 0.9357, 0.0732, 0.7717], ["O", 0.256, 0.8142, 0.6877], ["O", 0.0465, 0.3564, 0.4384], ["O", 0.4251, 0.7144, 0.6376], ["O", 0.6415, 0.274, 0.3271], ["Si", 0.3213, 0.3752, 0.6848], ["O", 0.2394, 0.3852, 0.824], ["Si", 0.9497, 0.805, 0.6887], ["Si", 0.4482, 0.9867, 0.8553], ["Si", 0.6984, 0.8149, 0.3208], ["Si", 0.3234, 0.9208, 0.4956], ["Si", 0.984, 0.2405, 0.5857], ["O", 0.0238, 0.6741, 0.3184], ["O", 0.6843, 0.2267, 0.4992], ["O", 0.9007, 0.1805, 0.5403], ["O", 0.4259, 0.5212, 0.6763], ["O", 0.9283, 0.9206, 0.6707], ["O", 0.4873, 0.971, 0.644], ["O", 0.0517, 0.6505, 0.5422], ["O", 0.5138, 0.7717, 0.2158], ["Al", 0.752, 0.6386, 0.7404], ["O", 0.8978, 0.7946, 0.5319], ["Al", 0.0206, 0.8661, 0.7911], ["O", 0.6151, 0.0588, 0.7297], ["Si", 0.3693, 0.9969, 0.254], ["O", 0.7325, 0.5008, 0.7617], ["Si", 0.6468, 0.7612, 0.4197], ["O", 0.9393, 0.3325, 0.6076], ["Si", 0.5179, 0.3403, 0.4098], ["Si", 0.0922, 0.3427, 0.8125], ["Al", 0.7575, 0.6965, 0.5067], ["O", 0.9921, 0.7305, 0.6476], ["O", 0.7742, 0.5463, 0.204], ["O", 0.2411, 0.6289, 0.2953], ["O", 0.7984, 0.6677, 0.6816], ["O", 0.2689, 0.5426, 0.4231], ["O", 0.2526, 0.821, 0.3437], ["Si", 0.449, 0.5999, 0.6289], ["O", 0.3566, 0.5329, 0.3398], ["Si", 0.7761, 0.5002, 0.8137], ["O", 0.4291, 0.2829, 0.8265], ["Si", 0.0873, 0.8399, 0.4406], ["Si", 0.1958, 0.6865, 0.5559], ["Si", 0.8464, 0.3227, 0.6501], ["Al", 0.0533, 0.3087, 0.7064], ["Si", 0.6895, 0.4249, 0.3335], ["Si", 0.9041, 0.0385, 0.6695], ["O", 0.917, 0.3079, 0.6951], ["O", 0.2663, 0.8443, 0.2581], ["O", 0.4569, 0.8498, 0.2892], ["O", 0.5255, 0.3991, 0.5942], ["O", 0.0885, 0.028, 0.5487], ["Si", 0.2359, 0.9045, 0.7259], ["O", 0.5877, 0.638, 0.6097], ["O", 0.8155, 0.3168, 0.4241], ["O", 0.4722, 0.0033, 0.4837], ["O", 0.5626, 0.0839, 0.5672], ["O", 0.7049, 0.7573, 0.3691], ["O", 0.4757, 0.9907, 0.2207], ["O", 0.0962, 0.0956, 0.2546], ["Si", 0.8319, 0.0788, 0.5], ["O", 0.0383, 0.4067, 0.8448], ["O", 0.4605, 0.1969, 0.3866], ["O", 0.0291, 0.8135, 0.8445], ["O", 0.9546, 0.4293, 0.3013], ["O", 0.6864, 0.4939, 0.2866], ["Si", 0.6759, 0.9681, 0.7278], ["O", 0.1716, 0.8614, 0.7765], ["Si", 0.6219, 0.5436, 0.5811], ["O", 0.9196, 0.7717, 0.7456], ["O", 0.1374, 0.4032, 0.7581], ["Si", 0.9826, 0.9362, 0.5124], ["Al", 0.3712, 0.8162, 0.6454], ["O", 0.7088, 0.1972, 0.6409], ["O", 0.3591, 0.2813, 0.661], ["Si", 0.1345, 0.9878, 0.253], ["O", 0.6788, 0.993, 0.2462], ["O", 0.204, 0.9612, 0.6099], ["Si", 0.9907, 0.5951, 0.4914], ["O", 0.5272, 0.934, 0.882], ["O", 0.8187, 0.9087, 0.2891], ["O", 0.3686, 0.542, 0.2508], ["O", 0.5327, 0.3542, 0.2239], ["O", 0.2049, 0.5617, 0.5553], ["O", 0.5139, 0.1385, 0.8634], ["Al", 0.8413, 0.5855, 0.6403], ["O", 0.5011, 0.6371, 0.4244], ["O", 0.5827, 0.7114, 0.2925], ["Si", 0.9087, 0.2582, 0.4169], ["Si", 0.5436, 0.2525, 0.828], ["O", 0.957, 0.1291, 0.625], ["O", 0.9102, 0.5036, 0.8114], ["O", 0.5629, 0.0505, 0.3722], ["O", 0.8495, 0.4735, 0.4919], ["O", 0.3741, 0.0268, 0.7291], ["Si", 0.2966, 0.4478, 0.7736], ["O", 0.9823, 0.1324, 0.7167], ["Si", 0.5422, 0.7132, 0.7718], ["O", 0.0707, 0.8392, 0.386], ["O", 0.7344, 0.7528, 0.457], ["O", 0.8284, 0.4945, 0.3564], ["Si", 0.5126, 0.6526, 0.2432], ["O", 0.3936, 0.5948, 0.7708], ["O", 0.4926, 0.1873, 0.6306], ["O", 0.8835, 0.9827, 0.5027], ["O", 0.3519, 0.4957, 0.5931], ["Si", 0.0159, 0.5275, 0.8495], ["Si", 0.1171, 0.8161, 0.337], ["O", 0.9907, 0.1978, 0.8036], ["H", 0.8261, 0.5118, 0.2133], ["H", 0.151, 0.1795, 0.2656], ["H", 0.4737, 0.3376, 0.1994], ["H", 0.0165, 0.7987, 0.2192], ["H", 0.8204, 0.0169, 0.8974], ["H", 0.392, 0.2889, 0.8548], ["H", 0.8708, 0.6855, 0.8522], ["H", 0.883, 0.449, 0.9087]]}, "definitions": "The barrier for holes is the channel's valence edge less the insulator's, and that for electrons is the insulator's conduction edge less the channel's. By our own rule, the glass's valence edge passes over one filled level for every 20 anions, which in oxides usually puts it 0.2 to 0.7 eV under the highest, and with nitrogen can put it further. Its conduction edge passes over up to as many empty levels that are spread over fewer than ten atoms.", "run_times": ["r²SCAN and HSE06 on the channel in our DFT code, 2 runs (3 to 12 atoms): 17 to 235 s each on 16 vCPUs (AMD EPYC, Intel Xeon).", "melt, quench and vibrations of the glass with PET-MAD, 6 runs (116 atoms): 2,184 to 2,346 s each on 4 vCPUs (AMD EPYC).", "r²SCAN relaxation of the glass in our DFT code, 6 runs (116 atoms): 107 to 225 s each on 16 vCPUs (AMD EPYC, Intel Xeon).", "levels of the glass in our DFT code, once with HSE06 and twice with dielectric-dependent PBE0, 6 runs (116 atoms): 189 to 423 s each on 16 vCPUs (AMD EPYC).", "melt and quench of the film with PET-MAD, 16 runs (186 atoms): 1,170 to 4,324 s each on 4 vCPUs (AMD EPYC, Intel Xeon).", "relaxation of the sheet on the film with PET-MAD and D3, 16 runs (222 atoms): 430 to 1,488 s each on 4 vCPUs (AMD EPYC, Intel Xeon).", "r²SCAN+rVV10 relaxation of the stack in our DFT code, 16 runs (222 atoms): 100 to 202 s each on 16 vCPUs (AMD EPYC, Intel Xeon)."]}